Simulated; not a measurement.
{"formula": "MgZrTi", "space_group": "Cmcm", "property": "relaxed structure and formation energy", "method": {"name": "r²SCAN", "program": "dft", "known_error": "On alloys and other crystals with few anions or none in our tests, it missed measured formation enthalpies by 0.05 eV per atom and volumes by 1.5% on average. Its competing phases and elements may have used any of our builds. Put on one zero, their energies agreed within 0.13 meV per atom in nine of ten, but about one magnetic run in fifty ended in another state."}, "notes": ["A learned potential took the relaxation's first steps, and DFT finished it. No distortion of lower symmetry was looked for, except any that an order of spins or orbitals brings, so the crystal may be unstable against one.", "The hull is built from a list of measured and predicted phases of these elements, in the same method. Most of those were relaxed by a learned potential and then loosely by DFT, which in a few left the potential's cell as it was.", "In our tests the cohesive energies of 22 transition metals missed by 0.4 eV per atom on average, and a compound carries its elements' errors in proportion.", "The states at the Fermi level are averaged over about 0.1 eV.", "The formation energy is relative to hcp Mg, ω-Zr (lower in r²SCAN than its usual form) and ω-Ti (lower in r²SCAN than its usual form).", "Our list of phases has no other structure of this formula, so none was compared."], "caution": "Some of these results are doubtful; see the notes after them.", "values": {"formation_energy_eV_per_atom": 0.038, "energy_above_hull_meV_per_atom": 53, "cohesive_energy_eV_per_atom": 3.99, "band_gap_eV": 0.0, "states_at_fermi_level_per_eV_per_atom": 0.64, "unenhanced_sommerfeld_coefficient_mJ_per_K2_per_mol_of_atoms": 1.5, "density_g_per_cm3": 4.27, "volume_Å3_per_atom": 21.19, "magnetic_order": "antiferromagnetic", "kind_of_order_is_decided_in_this_method": true, "net_moment_μB_per_formula_unit": 0.0, "dimensions_of_bonding": 3, "is_polar": false, "nearest_neighbours_Å": {"Ti–Ti": 2.96, "Mg–Mg": 2.97, "Zr–Ti": 2.97}, "neighbours": {"Mg": "4 Mg at 2.97 Å, 4 Zr (2 at 3.27 and 2 at 3.29 Å) and 4 Ti (2 at 3.30 and 2 at 3.35 Å) [cuboctahedron]", "Zr": "6 Ti at 2.97 Å, 2 Zr at 3.05 Å and 4 Mg (2 at 3.27 and 2 at 3.29 Å) [cuboctahedron]", "Ti": "2 Ti at 2.96 Å, 6 Zr at 2.97 Å and 4 Mg (2 at 3.30 and 2 at 3.35 Å) [cuboctahedron]"}, "lowest_mixture_of_other_formulas": [{"formula": "MgZr", "space_group": "P4/nmm", "share_of_atoms": 0.667, "formation_energy_eV_per_atom": -0.023, "structure_is_from": "OQMD"}, {"formula": "Ti", "share_of_atoms": 0.333}], "energy_above_that_mixture_meV_per_atom": 53}, "structure": {"cell": {"a": 4.137, "b": 14.465, "c": 4.25}, "sites": [["Mg", "4c", 0, 0.2492, 0.25], ["Zr", "4c", 0, 0.9241, 0.25], ["Ti", "4c", 0, 0.5715, 0.25]], "relaxed_in": "r²SCAN", "before_relaxation": {"source": "a calculated one from the Alexandria database", "space_group": "Cmcm", "cell": {"a": 4.18, "b": 14.335, "c": 4.229}, "sites": [["Mg", "4c", 0, 0.2495, 0.25], ["Zr", "4c", 0, 0.9233, 0.25], ["Ti", "4c", 0, 0.5701, 0.25]]}}, "notes_on_the_results": {"notes": ["Only some starts reach its moments, and DFT often gives such a metal moments that the real one lacks, so this one's may not be real."]}, "run_times": {"relaxation_and_ground_state": ["The learned potential PET-MAD, first guess at the structure, which DFT may not use (6 atoms): 11 s on 4 vCPUs (Intel Xeon).", "r²SCAN single point, 11 runs: from 9 s (6 atoms, 280 k-points, light settings) to 40 s (6 atoms, 280 k-points, spin-polarised, light settings) on 4 vCPUs (Intel Xeon), summing to 3.7 min.", "r²SCAN single point, 5 runs (12 atoms, spin-polarised): from 11 s (144 k-points, light settings) to 53 s (336 k-points) on 16 vCPUs (Intel Xeon), summing to 2.1 min.", "r²SCAN relaxation, 2 runs (6 atoms, 336 k-points): 27 s (5 steps) and 36 s (7 steps) on 4 vCPUs (Intel Xeon).", "r²SCAN relaxation (12 atoms, 160 k-points, spin-polarised, 7 steps): 43 s on 16 vCPUs (Intel Xeon).", "r²SCAN single point with band energies (12 atoms, 336 k-points, bands at 270 k-points, spin-polarised): 47 s on 16 vCPUs (Intel Xeon).", "Together these used 78 vCPU-minutes."]}}